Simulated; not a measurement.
{"material": "amorphous Si₅₂La₃₅Al₁₃ oxynitride with 37% N", "nominal_atomic_percent": {"Al": 5.23, "La": 14.08, "N": 22.11, "O": 37.65, "Si": 20.92}, "how_its_cells_were_made": "The learned potential PET-MAD-S 1.6 cooled 6 melts of about 99 atoms (starting temperature 3800 to 4300 K) at 84 to 95 K/ps, with its pressure corrected to DFT's, to 45% of their starting temperature, and then to 300 K in a few ps. VASP, in r²SCAN+rVV10 without spin, then relaxed each glass's atoms and volume at 0 K. Springs kept the hot anions from pairing. So fast a quench leaves more disorder than a real glass has, and the composition may really crystallise or unmix.", "cell": "Number 6 of 6. One cell's values scatter about the glass's.", "atoms_in_the_cell": {"Al": 5, "La": 14, "N": 21, "O": 37, "Si": 20}, "structure": {"method": "A learned potential's quench, last relaxed in r²SCAN+rVV10 by our DFT code.", "cubic_cell_side_angstrom": 10.973, "positions_angstrom": {"Al": [[10.75, 10.36, 3.12], [2.05, 10.92, 4.99], [10.04, 9.05, 10.24], [2.56, 10.41, 1.69], [4.68, 6.41, 7.88]], "La": [[6.97, 8.17, 6.83], [4.44, 0.75, 7.1], [0.38, 7.25, 1.95], [7.53, 7.07, 10.55], [0.47, 2.45, 0.25], [4.87, 6.24, 3.89], [1.84, 6.44, 6.39], [7.89, 8.19, 3.16], [3.98, 2.3, 3.43], [9.68, 5.1, 4.86], [3.69, 6.09, 0.1], [7.72, 1.83, 3.24], [7.69, 0.55, 9.44], [10.72, 2.07, 7.2]], "N": [[10.93, 7.93, 6.56], [5.32, 8.73, 2.8], [0.35, 3.11, 4.97], [4.98, 1.21, 9.76], [8.73, 6.4, 6.94], [2.21, 0.6, 0.23], [8.69, 9.54, 5.66], [1.85, 3.81, 7.11], [10.35, 5.03, 0.43], [7.8, 4.22, 0.8], [2.96, 4.33, 4.57], [1.52, 3.38, 2.42], [2.62, 1.6, 5.44], [1.41, 4.17, 9.89], [3.16, 5.83, 8.61], [9.67, 3.44, 2.78], [7.14, 9.37, 0.82], [9.0, 8.33, 8.9], [5.01, 3.88, 0.13], [4.23, 10.21, 0.83], [5.07, 9.76, 5.37]], "O": [[3.09, 10.53, 9.11], [9.01, 10.45, 2.6], [0.33, 10.38, 4.94], [5.96, 3.53, 2.78], [5.24, 2.68, 5.78], [4.88, 5.36, 6.44], [6.86, 7.0, 4.76], [4.81, 3.38, 8.27], [0.72, 9.49, 9.87], [0.87, 1.11, 9.01], [9.41, 10.61, 10.88], [10.28, 8.48, 3.85], [7.06, 4.15, 7.01], [7.65, 1.07, 1.03], [9.38, 2.52, 9.93], [9.54, 3.96, 7.05], [1.07, 9.6, 2.13], [2.65, 9.9, 6.3], [9.64, 8.05, 0.67], [8.99, 6.02, 2.63], [9.22, 0.39, 7.68], [5.65, 0.55, 3.4], [8.35, 4.95, 9.25], [3.17, 10.65, 3.45], [10.91, 6.26, 8.74], [0.77, 5.77, 3.94], [2.82, 5.88, 2.34], [8.41, 1.31, 5.38], [4.29, 7.99, 7.21], [3.17, 7.67, 4.92], [6.96, 2.84, 9.57], [6.81, 10.89, 7.22], [1.4, 6.73, 10.89], [6.19, 6.7, 8.65], [0.16, 1.13, 2.88], [5.89, 5.89, 1.71], [5.19, 7.85, 0.07]], "Si": [[3.8, 8.82, 5.9], [2.01, 3.21, 5.53], [2.34, 4.4, 8.54], [8.36, 4.92, 7.6], [1.97, 4.81, 3.26], [5.48, 3.88, 6.8], [0.19, 2.72, 3.32], [8.26, 3.64, 10.22], [1.56, 10.83, 9.72], [10.3, 9.02, 5.43], [5.32, 2.86, 9.81], [9.27, 4.69, 1.67], [5.46, 9.08, 1.11], [9.89, 7.32, 7.85], [4.92, 10.1, 3.72], [8.3, 10.56, 1.12], [3.82, 0.24, 10.5], [8.26, 0.06, 6.38], [0.45, 5.58, 10.21], [6.14, 4.32, 1.34]]}}, "density": {"method": "The volume that VASP's r²SCAN+rVV10 gave after the learned potential's quench.", "known_error": "It was 4% from the measured density (root mean square) in 45 oxide glasses and dense films.", "g_per_cm3": 4.43}, "thermal_conductivity": {"method": "Calculated by the harmonic theory of Allen and Feldman, in r²SCAN+rVV10 without spin, by our plane-wave PAW DFT code. That relaxed the cell's atoms again at its volume, to 0.003 eV/Å, and found its force constants by perturbation theory, at 500 eV and Γ. They were interpolated to 4×4×4 wavevectors, with the long-ranged forces of the Born charges. A mode's diffusivity sums its couplings to the others by the heat flux, and we gave that sum's delta function a Gaussian's standard deviation of 1.4 meV, which is four spacings of the lower half of the modes. The modes have Bose–Einstein statistics, and the structure is frozen at every temperature. Anharmonicity, the long free paths of sound waves, any electrons' heat and a film's interfaces are left out.", "known_error": "It usually reads low, and it failed its check on films. For about 55 bulk oxide glasses at room temperature, it gave a median 0.8 of the measured value, and 0.65 to 1.1 for eight in ten. About a quarter of those were measured as diffusivities, which we multiplied by our own heat capacities. For 19 oxide and nitride films the median was 0.8 too, but that range was 0.5 to 1.6, and it predicted the changes between one laboratory's films no better than assuming none. In–Zn and In–Ga–Zn oxides read 0.45 to 0.75, and no oxide of Hf or Zr could be checked. Other temperatures are nearly unchecked, and the cold values can be much lower still, as Si₃N₄'s was at 100 K.", "at_300_k_w_per_m_k": 0.723, "along_x_y_and_z_at_300_k_w_per_m_k": [0.739, 0.669, 0.761], "by_temperature_w_per_m_k": {"100 K": 0.344, "150 K": 0.486, "200 K": 0.591, "250 K": 0.667, "300 K": 0.723, "400 K": 0.796, "500 K": 0.84, "600 K": 0.867}}, "dielectric_response": {"method": "Perturbation theory in r²SCAN+rVV10 by our DFT code, on a shifted 2×2×2 mesh, with the ions' part from the harmonic modes at Γ. One soft mode can dominate that part in a cell.", "known_error": "These weren't themselves checked against measurements. In 356 oxide cells both constants were a median 2% above those of a method in VASP, whose static constant erred by about 25% against measured oxides. That one was 1.6 to 1.8 times too high for five of nine films with much La or Zr, and only 0.4 to 0.6 of the four highest measured constants, those of Nb₂O₅, SrTa₂O₆, LaLuO₃ and a bismuth borate.", "electronic_dielectric_constant": 3.8, "static_dielectric_constant": 13.8, "mean_born_charges_e": {"Al": 2.79, "La": 4.04, "N": -2.5, "O": -2.17, "Si": 3.11}}, "run_times": ["r²SCAN+rVV10 relaxation, perturbation theory with a field and Allen–Feldman sums in our DFT code (97 atoms): 401 s on 16 vCPUs (AMD EPYC)."]}